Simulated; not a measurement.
{"formula": "CaLaNiCu", "space_group": "Amm2", "property": "orbital make-up of the electronic states", "method": {"name": "r²SCAN, with Löwdin's projections of the states", "program": "our DFT code", "known_error": "In our tests on 61 crystals, our DFT code and VASP agreed within 0.05 eV on a centre and 1 point on a share nine times in ten, but another choice of orbitals often changes a share by 10 to 60% of itself, and typically moves a centre by 0.1 eV, or by 0.3 for an early metal's d and 0.7 for a metal's p."}, "notes": ["Our DFT code projects the states on free atoms' orbitals, made orthogonal by Löwdin's method, and our own script averages over energy, so counts and shares are approximate.", "A shell's centre is the mean energy of the middle 80% of its filled states, over all its element's atoms, and its marks are the means around their 10% and 90% points. Its count includes its share of the bonds, so a formally empty shell has one too.", "Energies are from the Fermi level, and states are counted down to −12 eV, or −17 for La 5d. A shell may have gaps between its marks, so its centre is a mean and needn't be a level. Weight in a distant band can pull a mark far out, and the centre too.", "Densities of states are of both spins, and are converged to about 5%, except beside narrow peaks and in dips. Those at the Fermi level are averaged over about 0.1 eV, so beside a steep edge they take in its tail.", "The rest of the states lies in shells that aren't named, such as most elements' outer s, or in no orbital, as between the atoms. Most metals' empty p shells aren't projected on, so their neighbours' counts and shares take in part of that weight.", "The empty d shell of Ca is projected on for the shares, and not for the counts.", "The d shells of Ca and La are wide enough to take in part of the neighbours' states, so their weight in the filled states and at the Fermi level can be too high.", "The f shell of La is empty in the free atom, so its count is mixed in from other states, and its weight in the filled states and at the Fermi level depends much on the projection."], "structure": {"cell": {"a": 4.125, "b": 4.011, "c": 11.233}, "sites": [["Ca", "2a", 0, 0, 0], ["La", "2b", 0.5, 0, 0.2758], ["Ni", "2a", 0, 0, 0.7078], ["Cu", "2b", 0.5, 0, 0.5785]], "relaxed_in": "r²SCAN", "starting_structure": "a calculated one from the Alexandria database"}, "values": {"filled_shells": {"La 5d": {"electrons_per_atom": 2.5, "centre_eV": -1.92, "lower_mark_eV": -3.8, "upper_mark_eV": -0.3}, "La 4f": {"electrons_per_atom": 0.2, "centre_eV": -1.48, "lower_mark_eV": -3.3, "upper_mark_eV": -0.2}, "Ni 3d": {"electrons_per_atom": 9.0, "centre_eV": -1.67, "lower_mark_eV": -2.6, "upper_mark_eV": -1.2}, "Cu 3d": {"electrons_per_atom": 9.8, "centre_eV": -3.23, "lower_mark_eV": -3.5, "upper_mark_eV": -2.4}}, "states_at_the_fermi_level_per_eV_per_atom": 0.77, "mean_states_per_eV_per_atom_in_ranges_from_the_fermi_level": {"−1.5 to 0 eV": 0.88, "−0.3 to 0 eV": 0.66, "0 to 0.3 eV": 0.74, "0 to 1.5 eV": 0.99}, "shares_at_the_fermi_level_percent": {"La 5d": 39, "Ca 3d": 15, "Ni 3d": 12, "La 4f": 3, "Cu 3d": 2, "the rest": 29}, "states_at_the_fermi_level_per_eV_per_atom_of_its_element": {"Ca 3d": 0.48, "La 5d": 1.2, "La 4f": 0.1, "Ni 3d": 0.36, "Cu 3d": 0.073}}, "ground_state": {"method": "r²SCAN", "program": "our DFT code", "energy_above_hull_meV_per_atom": 29, "magnetic_order": "none"}, "notes_on_the_results": {"notes": ["Within 1.5 eV of the Fermi level the density of states, per eV and atom and averaged over about 0.1 eV, is highest (3.48) at the lower end of that range. Within 1.5 eV of the Fermi level it is lowest (0.26) at −0.90 eV."]}, "run_times": {"this_property": ["Our DFT code, r²SCAN single point with density of states, 2 runs (4 atoms, 900 k-points, 4,624-point k-mesh for the density of states): 28 to 30 s each on 16 vCPUs (AMD EPYC).", "Of these, the runs added for the analysis of the shells (methods run: r²SCAN) used 8.0 vCPU-minutes.", "Of these, the runs added for the analysis of the Fermi level (methods run: r²SCAN) used 7.5 vCPU-minutes.", "A calculation may also rest on runs that weren't added for it."]}}